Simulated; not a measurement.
{"formula": "YCuO3", "space_group": "Pbcm", "property": "relaxed structure and formation energy", "method": {"name": "r²SCAN", "program": "dft", "known_error": "On oxides and halides in our tests, it missed measured formation enthalpies by 0.07 eV per atom and volumes by 1% on average. Its competing phases and elements may have used any of our builds. Put on one zero, their energies agreed within 0.13 meV per atom in nine of ten, but about one magnetic run in fifty ended in another state."}, "notes": ["A learned potential took the relaxation's first steps, and DFT finished it. No distortion of lower symmetry was looked for, except any that an order of spins or orbitals brings, so the crystal may be unstable against one.", "The hull is built from a list of measured and predicted phases of these elements, in the same method. Most of those were relaxed by a learned potential and then loosely by DFT, which in a few left the potential's cell as it was.", "In our tests the cohesive energies of 22 transition metals missed by 0.4 eV per atom on average, and a compound carries its elements' errors in proportion.", "A label such as O1 counts that element's sites, in the structure's order.", "The formation energy is relative to hcp Y (ferromagnetic in r²SCAN, unlike the real metal; the moments lower that metal by about 40 meV per Y atom), fcc Cu and O₂ molecules.", "In our tests on oxides and fluorides of Cu or Ag that is beyond divalent, the gap in r²SCAN was typically 45 to 65% narrower than HSE06's, which may itself be too wide."], "structure": {"cell": {"a": 3.749, "b": 12.207, "c": 5.274}, "sites": [["Y", "4d", 0.2442, 0.0823, 0.25], ["Cu", "4d", 0.4153, 0.8266, 0.25], ["O", "4c", 0.3449, 0.25, 0], ["O", "8e", 0.2454, 0.5814, 0.5114]], "relaxed_in": "r²SCAN", "before_relaxation": {"source": "a calculated one from the Alexandria database", "space_group": "Pbcm", "cell": {"a": 3.795, "b": 12.35, "c": 5.331}, "sites": [["Y", "4d", 0.2457, 0.0821, 0.25], ["Cu", "4d", 0.4116, 0.8265, 0.25], ["O", "4c", 0.3465, 0.25, 0], ["O", "8e", 0.2435, 0.5806, 0.5102]]}}, "values": {"formation_energy_eV_per_atom": -2.299, "energy_above_hull_meV_per_atom": 8, "cohesive_energy_eV_per_atom": 5.61, "band_gap_eV": 1.33, "gap_is_direct": false, "least_direct_gap_eV": 1.56, "density_g_per_cm3": 5.52, "volume_Å3_per_atom": 12.07, "magnetic_order": "none", "dimensions_of_bonding": 3, "is_polar": false, "nearest_neighbours_Å": {"Cu–O": 1.8, "Y–O": 2.3}, "neighbours": {"Y": "8 O (2 at 2.30, 4 at 2.36 and 2 at 2.46 Å) [YO₈ cube]", "Cu": "4 O (2 at 1.80 and 2 at 1.85 Å) [CuO₄ square]", "O1": "2 Cu at 1.85 Å (122° apart) and 2 Y at 2.46 Å", "O2": "1 Cu at 1.80 Å and 3 Y (1 at 2.30 and 2 at 2.36 Å)"}, "shortest_distances_of_other_pairs_Å": {"Y–Cu": 3.13, "Cu–Cu": 3.23, "Y–Y": 3.75}, "lowest_mixture_of_other_formulas": [{"formula": "YCu2O4", "space_group": "C2/c", "share_of_atoms": 0.7, "formation_energy_eV_per_atom": -1.91, "structure_is_from": "the Materials Project"}, {"formula": "Y2O3", "space_group": "Ia-3", "share_of_atoms": 0.25, "formation_energy_eV_per_atom": -3.871, "structure_is_from": "the Materials Project"}, {"formula": "O2", "space_group": "C2/m", "share_of_atoms": 0.05, "formation_energy_eV_per_atom": -0.028, "structure_is_from": "the Materials Project"}], "energy_above_that_mixture_meV_per_atom": 8}, "notes_on_the_results": {"notes": ["Through its 8 O, Y shares edges with 6 Y and 4 Cu, and corners with 2 Y and 2 Cu. Through its 4 O, Cu shares edges with 4 Y, and corners with 2 Y and 2 Cu (Cu–O–Cu 122°).", "Only estimates put some other structures of this formula higher, so one may still be lower. They rest partly on a stored DFT result in the DFT code's r²SCAN+rVV10, shifted by a fit to the scale of the DFT code's r²SCAN, and partly on structures that a learned potential relaxed, and DFT didn't. The nearest are in space groups Pnma, P6_3cm and R-3c, and are estimated to lie about 20, 65 and 90 meV per atom higher.", "The relaxed crystal is itself among the listed phases, one from Alexandria.", "No moments survive from a start with parallel spins.", "The band gap is indirect, from a point near k = (0.32, 0, 0) to a point near k = (0.01, 0.05, 0.41). The least direct gap lies at a point near k = (0, 0.21, 0.41). Here k is in the reciprocal axes of the conventional cell."]}, "run_times": {"relaxation_and_ground_state": ["The learned potential PET-MAD, first guess at the structure, which DFT may not use (20 atoms): 12 s on 4 vCPUs (AMD EPYC).", "r²SCAN single point, 2 runs (20 atoms): 13 s (180 k-points) and 20 s (40 k-points, spin-polarised) on 4 vCPUs (AMD EPYC).", "r²SCAN relaxation (20 atoms, 40 k-points, 5 steps): 9 s on 4 vCPUs (AMD EPYC).", "r²SCAN single point with band energies (20 atoms, 40 k-points, bands at 78 k-points): 6 s on 16 vCPUs (AMD EPYC).", "r²SCAN single point with band energies, 2 runs (20 atoms, 40 k-points): 19 s (bands at 27 k-points) and 22 s (bands at 34 k-points) on 4 vCPUs (AMD EPYC).", "Together these used 7.9 vCPU-minutes."]}}